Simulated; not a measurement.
{"formula": "Ba2ZnO3", "space_group": "C2/c", "property": "vacancy", "of": {"defect": "Zn vacancy", "charge": 0}, "method": {"name": "r²SCAN supercell, relaxed in a fixed cell", "program": "dft", "known_error": "In 25 pure metals the vacancy's energy was 0.3 eV from the measured one on average and up to 1.1 eV off, and five vacancies other than O's in compounds with a gap were 0.2 to 1.1 eV too low; no alloy or metallic compound was checked, and of magnetic compounds only two oxides, whose O vacancies were 0.3 and 0.9 eV too high."}, "notes": ["It is in a supercell of 72 atoms that repeats every 10.5 Å.", "In the compound the chemical potential of Zn is at most its element's, and wherever it is lower, the vacancy costs less by as much.", "Only the neutral defect was calculated, though in a crystal with a gap a charged one may cost less.", "The remaining notes are on the crystal's structure and ground state.", "The gap in r²SCAN is typically 20 to 30% too narrow, by our tests."], "caution": "Some of these results are doubtful; see the notes after them.", "structure": {"cell": {"a": 5.849, "b": 11.374, "c": 12.585, "beta": 93.29}, "sites": [["Ba", "8f", 0.2336, 0.2051, 0.3474], ["Ba", "8f", 0.2409, 0.1037, 0.925], ["Zn", "8f", 0.2294, 0.4983, 0.8362], ["O", "4e", 0, 0.003, 0.25], ["O", "4e", 0, 0.4063, 0.25], ["O", "8f", 0.1818, 0.3297, 0.8669], ["O", "8f", 0.2271, 0.0985, 0.5352]], "relaxed_in": "r²SCAN", "starting_structure": "a measured one from the Crystallography Open Database"}, "values": {"formation_energy_with_its_atom_put_in_its_element_eV": 5.27, "element_as": "hcp Zn (space group P6_3/mmc)", "change_of_net_moment_muB": 0.0}, "ground_state": {"method": "r²SCAN", "program": "dft", "energy_above_hull_meV_per_atom": 0, "magnetic_order": "none"}, "notes_on_the_results": {"notes": ["With no atom moved, it would take 6.67 eV in a run without spin, and perhaps far less with spin.", "Relaxing moves the nearest atoms: 4 O by between 0.52 Å inwards and 0.36 Å outwards. That counts only the distance from the site, and the whole move is up to 1.31 Å. The distances that shorten by 0.4 Å or more, to under 3.6 Å, are 1 Ba–O from 3.27 to 2.79 Å, 1 O–O from 3.09 to 1.49 Å, 1 Ba–O from 4.55 to 3.28 Å and 1 O–O from 3.91 to 3.28 Å.", "The crystal's gap in r²SCAN is 3.44 eV, and the vacancy leaves no level deep in it, and no free electrons or holes. Its empty levels lie down to about 0.3 eV under the conduction band, and its filled levels lie up to about 0.1 eV above the valence band.", "A learned potential (PET-OMat) gave DFT its first guess, and found no other low minimum by pushing the atoms around this vacancy. Four further starting structures for DFT had a new bond between two of the vacancy's anions. One of those gave the lowest form. Also relaxed: the same site from its first guess, 0.09 eV higher (its largest move is O's 0.38 Å); the same site from a starting structure with bonded anions, 0.18 eV higher (its largest move is O's 1.85 Å and its shortest new contact is O–O at 1.48 Å); the same site from a starting structure with bonded anions, 0.23 eV higher (its largest move is O's 2.08 Å and its shortest new contact is O–O at 1.48 Å); the same site from a starting structure with bonded anions, 0.35 eV higher."]}, "run_times": {"this_property": ["The learned potential PET-OMat, relaxations of a supercell with a vacancy (71 atoms, 1 defect position): 40 s on 16 vCPUs (Intel Xeon).", "r²SCAN relaxation in a fixed cell, 9 runs (9 k-points): from 53 s (72 atoms, 5 steps) to 3.1 min (71 atoms, 18 steps) on 16 vCPUs (AMD EPYC), summing to 14 min.", "r²SCAN single point, 21 runs: from 18 s (24 atoms, 54 k-points) to 2.6 min (71 atoms, 18 k-points, spin-polarised) on 16 vCPUs, summing to 25 min.", "r²SCAN single point (24 atoms, 27 k-points): 29 s on 4 vCPUs (AMD EPYC).", "Together these used 11 vCPU-hours.", "Its runs, timed or not, include those on the perfect crystal, but not any shared ones behind its element's energy."]}}